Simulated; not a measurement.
{"formula": "SrAgAsO4", "space_group": "Cmcm", "property": "point defect", "of": {"defect": "Cd on Ag's site"}, "method": {"name": "r²SCAN supercell at one k-point, searched from several starting structures in PBEsol, corrected for its size, and set against HSE06's band edges", "program": "VASP 6.6.1, with our DFT code for the band edges and the permittivity, and pydefect 0.10.1 for the correction"}, "notes": ["Charges from +1 to −1 were calculated, in a supercell of 84 atoms whose images lie 9.7 Å apart. There, at one mean-value k-point, away from Γ, VASP relaxed eleven defect structures with PBEsol, and then, with r²SCAN, the best at each charge that the defect held. A relaxation stops, often at its first step in the second functional, once it is predicted to gain under 4 meV more in the first or 8 meV in the second, and that gain is counted. One that runs out of steps may have up to 50 meV left. The size correction (after Kumagai and Oba) uses a static permittivity of 7.4 to 13.7 by axis.", "The remaining notes are on the crystal's structure and ground state.", "r²SCAN puts Cu's and Ag's filled d levels too high, so such a compound's gap is typically 0.8 to 1.5 eV too narrow, and can close."], "caution": "Some of these results are doubtful; see the notes after them.", "values": {"host_band_gap_eV": 3.12, "stable_charges": null, "transition_levels": [{"charges": "+1/0", "above_valence_band_eV": null, "below_conduction_band_eV": null}, {"charges": "0/-1", "above_valence_band_eV": null, "below_conduction_band_eV": null}], "formation_energy_with_fermi_level_at_valence_band_top_eV": {"+1": -0.72, "0": null, "-1": 5.25}, "formation_energy_with_fermi_level_in_mid_gap_eV": 0.84, "growth_for_these_energies": {"chemical_potentials_from_elements_at_0_K_eV": {"Cd": -2.38, "Ag": 0.0}, "in_equilibrium_with": ["the phases into which the crystal would decompose, in its place", "elemental Ag", "solid Sr₃(AsO₄)₂ from the Materials Project", "solid Ag₃AsO₄ (structure by analogy)", "solid SrAs₂O₆ from the Materials Project", "solid SrCdAs₂O₇ from the Materials Project"]}, "unpaired_electrons": {"+1": 0, "0": 1, "-1": 0}}, "structure": {"cell": {"a": 6.1, "b": 9.677, "c": 7.206}, "sites": [["Ag", "4c", 0, 0.3146, 0.25], ["Sr", "4a", 0, 0, 0], ["As", "4c", 0, 0.647, 0.25], ["O", "8f", 0, 0.2521, 0.5593], ["O", "8g", 0.2231, 0.541, 0.25]], "relaxed_in": "r²SCAN", "starting_structure": "a calculated one, made by putting other elements into a structure from the Materials Project or the Crystallography Open Database and relaxing it with the learned potential PET-OMat"}, "ground_state": {"method": "r²SCAN", "program": "our DFT code", "energy_above_hull_meV_per_atom": 37, "magnetic_order": "none"}, "notes_on_the_results": {"notes": ["Aligned by the mean electrostatic potential, HSE06's valence-band top lies 0.83 eV below r²SCAN's, and its conduction-band bottom 0.41 eV above r²SCAN's, whose gap is 1.88 eV with the supercell's settings. Unless it is said below, a deep level stays put while those edges move, so its depth changes by that edge's shift.", "The charges' crossing (+1/−1) lies 2.99 eV above the valence-band top.", "At a charge of +1, it has 4 O at 2.22 to 2.41 Å, where Ag had 4 O at 2.31 to 2.58 Å. At a charge of −1, it has 3 O at 2.46 to 2.69 Å, where Ag had 4 O at 2.31 to 2.58 Å (of which 1 O is now 3.13 Å away), and lies 0.4 Å off the site, and one O atom has moved 1.2 Å away from the defect's site. At a charge of 0 the defect has the localised electron. 42% of its orbital is on one Cd, with 15% in all on two O nearby. The Cd's 4 bonds to O, of 2.22 to 2.41 Å, lengthen by between 0.07 and 0.22 Å. Farther out, two O at 2.74 Å move most, by 0.34 Å outwards.", "By these energies the crystal can't form from O₂ at 1000 K and 1 bar (−1.10 eV for O), so, of the growths that its competing phases allow, the one that needs the least of that gas is taken, whether or not it is the best. These energies put the crystal 37 meV per atom above its competing phases of other formulas, so it is taken as level with them, which narrows the chemical potentials' range or fixes them.", "The following capture's numbers are only for information, and aren't settled, since the energy of one of its two charges isn't. At a charge of 0 the defect can capture a hole from the valence-band top, which frees 2.89 eV. The atoms then move, by 4.8 amu^½ Å in mass-weighted distance, and give 1.11 eV to phonons, so the emission peaks at 1.78 eV. Of that relaxation, 0.37 eV is the correction for the cell's size, mostly for the ions' polarisation beyond it. The motion and its forces are only those within the cell. By the forces that set off that motion, the phonons' mean energy is 45 meV, and so the Huang–Rhys factor is 25. That makes the band 0.53 eV wide at half its height in the cold, and 0.63 eV at 300 K. The two states' parabolas cross 0.71 eV up, which is the classical barrier to capture without light. Any error in HSE06's gap passes into these energies.", "At a charge of −1 the extra electrons spread widely from each of the search's usual starting structures that settled in PBEsol, whose conduction band lies too low. So four distorted starting structures were relaxed again at a k-point where that band lies 0.55 eV higher. The lowest structure that kept those electrons localised was relaxed in r²SCAN at the usual k-point, and kept them there too.", "At a charge of 0 the electron is loosely trapped. In our tests such ones came out up to 1.1 eV deeper than in HSE06, so that charge's energy and levels aren't settled.", "These numbers aren't settled, and are only for information. The charges that came out stable are +1, 0 and −1. With the Fermi level at the valence-band top, the formation energy came out at 2.17 eV at a charge of 0. A localised carrier's energy is from an orbital of the distorted cell without it, and moves with its band edge from r²SCAN to HSE06. Counted from the valence-band top, the runs put the level (+1/0) at 2.89 eV and the level (0/−1) at 3.09 eV.", "With the Fermi level less than 0.72 eV above the valence-band top its energy is below zero, so it would form until it had pushed the Fermi level back.", "Only the nearest neighbours are listed, so longer bonds may be left out. HSE06 often makes so wide a gap too narrow, by a few tenths of an eV or, in the widest, by over 2 eV, so levels may lie further from one edge or both than is given, and one just inside the true gap may be missed. The edges' error also passes into the formation energies of charged states, and of those with a shallow or localised carrier."], "on_the_method": {"known_error": "Twenty donors' levels were 0.15 eV from measured ones on average, but the seven deeper than 0.1 eV were 0.4 off and the worst 1.4; formation energies were 0.5 eV off for Schottky and Frenkel pairs, nearly all in halides, and a like calculation of neutral oxygen vacancies was 0.8 eV off."}}, "run_times": {"this_property": ["Our DFT code, r²SCAN single point (14 atoms, 48 k-points): 7 s on 4 vCPUs (Intel Xeon).", "Our DFT code, HSE06 single point with band energies (14 atoms, 48 k-points, bands at 3 k-points): 52 s on 16 vCPUs (AMD EPYC).", "Our DFT code, r²SCAN single point with band energies (14 atoms, 90 k-points, bands at 4 k-points): 12 s on 4 vCPUs (Intel Xeon).", "Our DFT code, r²SCAN DFPT Γ-point phonons, permittivity and Born charges with their ground state (14 atoms, 72 k-points, further k-points of its own for the field's response): 6.0 min on 4 vCPUs (AMD EPYC 7R43).", "pydefect, finite-size charge corrections, 15 runs: 2 to 4 s each on 4 vCPUs, summing to 43 s.", "Its runs, timed or not, include those on the perfect crystal, and any on an element, but not those behind its hull of competing phases."]}}